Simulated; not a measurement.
{"property": "formation energy and charge levels of a defect in a 2D semiconductor or insulator", "host": "monolayer MoTe₂ (2H)", "formula": "MoTe2", "defect": "Nb on a site of Mo beside O on a site of Te", "symbol": "Nb_Mo–O_Te", "series": ["Atoms on a site of Mo, beside O on a site of Te, in monolayer MoTe₂, with what is put in changing", "Monolayers with Nb on the site of a cation beside O on the site of an anion, with the host changing"], "method": "Plane-wave PAW DFT in our DFT code, on a free-standing monolayer that repeats only in its plane, with no symmetry and no vibrations. r²SCAN+rVV10 made 58 rough relaxations in a cell of 36 sites at one k-point, from different sites, remade bonds, random moves and net spins, and from the lowest neutral shapes among 120 relaxations in the learned potential PET-MAD and in another. r²SCAN+rVV10 relaxed the lowest few at each charge in the main cell of 108 sites at Γ, and HSE06, which has no dispersion here, relaxed the lowest few of those, and each charge's shape at the next. r²SCAN+rVV10 also tried HSE06's lowest. rev-vdW-DF2 relaxed only r²SCAN+rVV10's lowest, or failing that HSE06's. Each of these three functionals has its own lattice, which is held. Forces were brought under 0.025 eV/Å. The charges from −2 to +2 were tried. The screened hybrid is a single point on HSE06's structure. It is r²SCAN with a share of exact exchange that follows the sheet's calculated screening, from 5% at short range to 100% at long range. Spin–orbit coupling is only in the values that name it, which are single points with any moment along the normal. Each listed charge's lowest state in the main cell was tested by our DFT code's search for lower electronic states. A charged cell is corrected to a lone defect by our own form of the dielectric-slab correction (after Komsa and others, Phys. Rev. X 4, 031044), with r²SCAN+rVV10's static polarisabilities and the far atoms' potentials.", "lab_check_and_known_error": "This kind missed its lab check for levels, sites and ionisation energies, and passed it for the type of doping. The levels were measured by tunnelling in Mo and W dichalcogenides on substrates, while these sheets are free, and are themselves uncertain by 0.1 to 0.35 eV. With spin–orbit shifts added, HSE06's one-electron levels missed 21 measured depths by 0.30 eV on average (14% of the gap, against a mark of 10%), mostly by being shallower, and ordered 87% of clearly different pairs rightly. Its charge transition levels missed 12 by 0.29 eV (15%), the screened hybrid's by 0.27 (14%), and both ordered only 55% rightly. HSE06 had the measured type of doping in 24 of 26 cases, and the site, shape or spin in 10 of 14, some of them measured on thicker crystals, and two hosts' ionisation energies missed by 3% on average. Before doubtful measurements were set aside those were 25 of 29, 10 of 15 and, for three hosts, 6%. No formation energy was checked against a measurement. In r²SCAN+rVV10, and mostly in Mo and W dichalcogenides, a cell about twice as large moved formation energies and levels by 0.02 eV on average (under 1% of the mean energy or gap), though a shallow carrier's can move by 0.2. In that functional VASP repeated 49 formation energies to 0.02 eV on average (0.7% of their mean size), and 99 levels to under 0.01 eV (0.3% of the gap). In 59 cases from across this kind, a search with three times the starts found an HSE06 state that was over 0.1 eV lower (4% of a typical gap) at 10 of 195 charges, by up to 0.85 eV, though at none in a Mo or W dichalcogenide.", "definitions": "A defect counts as named while its guests stay near their sites and no other atom leaves its own by most of a bond. Other defects of the same atoms, such as swaps, weren't searched in full. Charge transition levels are thermodynamic, between the lowest shapes and spins found at each charge, and include the weakly screened energy of charging a sheet in vacuum. Of the band gaps, only the screened hybrid's and G₀W₀'s have that energy too, so a level just beyond another method's edge (a negative depth) can be inside a free sheet's gap. The screened hybrid's depths can be a few tenths of an eV too large, as its gap is mostly wider than G₀W₀'s and lacks spin–orbit coupling. A substrate or a dielectric would narrow the gap, and make donors and acceptors shallower. A carrier spreads over the cell if its mean weight on the outer half of the atoms is over 60% of that on all. A charge that is only such a carrier isn't counted, and a method that doesn't hold a charge has no value for its levels. A defect that is positive at mid-gap acts as a donor, and one that is negative as an acceptor, while a neutral one may still be a deep trap. There two charges are given where a level lies within 0.1 eV, and a neutral defect's spread carrier counts as given up. The screening length is 2π times the in-plane polarisability. One-electron levels are Kohn–Sham eigenvalues above that method's valence band, aligned by the far atoms with no charge correction. They're among the ten bands on either side of the last filled one, less those that spread over the cell. Without spin or spin–orbit coupling each holds two electrons. HSE06's solid reservoirs have r²SCAN+rVV10's cells, which are scaled to its own minimum unless they hold layers, chains or molecules. In a limit that is rich in one of the host's elements, the monolayer sets the other's, and no further compound is considered. A method in which the monolayer is unstable against its elements has no such limits. Heights count from the bent sheet, and nearest atoms are in Å from the defect's middle, with z along the normal. Moments are Hirshfeld's. A small v is a vacancy.", "notes": ["At the charge +2, r²SCAN+rVV10 didn't hold a further hole at the defect.", "In r²SCAN+rVV10 the level to the charge -2 lies well inside the conduction band, and isn't listed."], "host_values": {"lattice_constants_Å": {"HSE06": [3.512], "r²SCAN+rVV10": [3.54], "rev-vdW-DF2": [3.538]}, "bonds_in_HSE06_Å": {"Mo–Te": [2.7]}, "band_gap_eV": {"HSE06": 1.57, "screened hybrid": 1.9, "r²SCAN+rVV10": 1.17, "rev-vdW-DF2": 1.11, "r²SCAN+rVV10 with spin–orbit coupling": 1.04, "G₀W₀ from r²SCAN, on HSE06's structure": 1.67}, "valence_band_from_the_vacuum_eV": {"HSE06": -5.22, "screened hybrid": -5.4, "r²SCAN+rVV10": -5.08, "rev-vdW-DF2": -5.08, "r²SCAN+rVV10 with spin–orbit coupling": -4.95}, "static_screening_length_in_r²SCAN+rVV10_Å": 67.6, "carriers_trapped_by_the_perfect_sheet": {"about": "In the same cells and methods, the sheet with no defect was searched for a pair of holes or of electrons that traps itself, from joined atoms and broken bonds, and in HSE06 for a single carrier, from a few distortions. A positive depth means that they are lower trapped than in the band, and a negative one that the state is metastable. No barrier to trapping was calculated, and none of this was checked against a measurement.", "states": [{"carriers": "an electron", "structure_in_HSE06": "No bond is made or broken. The largest moment is 0.78 μB, on Mo.", "transition": "(0/-1)", "below_the_conduction_band_eV": {"HSE06": -0.06, "screened hybrid": 0.02}}, {"carriers": "two electrons", "structure_in_HSE06": "No bond is made or broken. The largest moment is 0.80 μB, on Mo.", "transition": "(0/-2)", "below_the_conduction_band_eV": {"HSE06": -0.33, "screened hybrid": -0.24}}]}, "formation_energy_eV_per_formula_unit": {"HSE06": -1.0, "r²SCAN+rVV10": -0.66, "rev-vdW-DF2": -0.53}}, "formation_energy_when_neutral_eV": {"from bcc Nb, O₂ gas, bcc Mo and solid Te (P3_121)": {"HSE06": -2.44, "r²SCAN+rVV10": -2.79, "rev-vdW-DF2": -2.69}, "on the two limits": "They are lower bounds, since a guest's own compounds with the host's elements may form first, which can raise them by several eV.", "Mo-rich, with Nb from bcc Nb and O from O₂ gas": {"HSE06": -2.94, "r²SCAN+rVV10": -3.12, "rev-vdW-DF2": -2.95}, "Te-rich, with Nb from bcc Nb and O from O₂ gas": {"HSE06": -3.44, "r²SCAN+rVV10": -3.45, "rev-vdW-DF2": -3.22}}, "energy_to_part_it_into_its_two_neutral_defects_eV": {"HSE06": 0.47, "r²SCAN+rVV10": 0.39, "rev-vdW-DF2": 0.32}, "charge_with_the_Fermi_level_at_mid_gap": {"HSE06": "-1", "screened hybrid": "-1", "r²SCAN+rVV10": "-1", "rev-vdW-DF2": "-1"}, "charges_stable_within_the_gap": {"HSE06": [0, -1], "screened hybrid": [0, -1]}, "charge_transition_levels": [{"transition": "(+1/0)", "caution": "Some of these results are doubtful; see the notes after them.", "from_the_vacuum_eV": {"HSE06": -5.45, "screened hybrid": -5.4, "r²SCAN+rVV10": -5.34, "rev-vdW-DF2": -5.31}, "above_the_valence_band_eV": {"HSE06": -0.24, "screened hybrid": 0.0, "r²SCAN+rVV10": -0.26, "rev-vdW-DF2": -0.23}, "below_the_conduction_band_eV": {"HSE06": 1.81, "screened hybrid": 1.91, "r²SCAN+rVV10": 1.44, "rev-vdW-DF2": 1.34}, "notes_on_the_results": {"caution": ["At the charge +1 the carrier is lower when spread over the cell in HSE06 and r²SCAN+rVV10, where a higher state that holds it is counted."]}}, {"transition": "(0/-1)", "from_the_vacuum_eV": {"HSE06": -4.6, "screened hybrid": -4.6, "r²SCAN+rVV10": -4.63, "rev-vdW-DF2": -4.71, "r²SCAN+rVV10 with spin–orbit coupling": -4.6}, "above_the_valence_band_eV": {"HSE06": 0.61, "screened hybrid": 0.79, "r²SCAN+rVV10": 0.45, "rev-vdW-DF2": 0.37, "r²SCAN+rVV10 with spin–orbit coupling": 0.35}, "below_the_conduction_band_eV": {"HSE06": 0.96, "screened hybrid": 1.11, "r²SCAN+rVV10": 0.73, "rev-vdW-DF2": 0.74, "r²SCAN+rVV10 with spin–orbit coupling": 0.69}}], "agreement_of_the_methods": "HSE06, r²SCAN+rVV10 and rev-vdW-DF2 agree on the sign of the formation energy from the elements, and span 0.35 eV, or 13% of the largest. HSE06, screened hybrid, r²SCAN+rVV10 and rev-vdW-DF2 agree on its charge at mid-gap. From the vacuum, the 4 functionals' (+1/0) levels span 0.14 eV, or 9% of HSE06's gap. From the vacuum, the 4 functionals' (0/-1) levels span 0.11 eV, or 7% of HSE06's gap.", "states": [{"charge": 1, "method": "HSE06", "net_spin_μB": 0, "structure": "One Nb lies 0.33 Å sideways from a site of Mo, with 1 O at 1.95 Å, 5 Te at 2.77, 2.81 (×2) and 2.83 (×2) Å and 4 Mo at 3.10 (×2) and 3.54 (×2) Å. One O lies 0.89 Å inwards and 0.06 Å sideways from a site of Te, with 1 Nb at 1.95 Å and 2 Mo at 2.08 Å. The two sites are 2.71 Å apart. The Nb and the O are 1.96 Å apart.", "Bader_charges_e": ["Nb +1.48", "O -1.17"], "one_electron_levels_in_the_gap_eV": {"HSE06": ["0.32: empty, 62% on Mo, 31% on Te, 6% on Nb", "1.44: empty, 79% on Mo, 19% on Te"]}, "charge_correction_eV": 0.64, "nearest_atoms": ["Nb 0.00 -0.88 -0.05", "O 0.00 0.88 0.81", "Mo -1.61 1.76 -0.17", "Mo 1.61 1.76 -0.17", "Te 1.75 -2.19 1.72", "Te -1.75 -2.19 1.72", "Te 1.77 -2.24 -1.78", "Te -1.77 -2.24 -1.78", "Te 0.00 0.84 -2.21", "Te 3.37 0.87 1.72", "Te -3.37 0.87 1.72", "Te -1.70 3.76 1.68", "Te 1.70 3.76 1.68", "Mo 3.53 -1.16 -0.04", "Mo -3.53 -1.16 -0.04", "Mo -1.84 -4.32 0.00", "Mo 1.84 -4.32 0.00", "Mo 0.00 4.86 -0.09"]}, {"charge": 0, "method": "HSE06", "net_spin_μB": 1, "structure": "One Nb lies 0.31 Å sideways from a site of Mo, with 1 O at 1.98 Å, 5 Te at 2.78 and 2.80 (×4) Å and 4 Mo at 3.12 (×2) and 3.53 (×2) Å. One O lies 0.90 Å inwards and 0.06 Å sideways from a site of Te, with 1 Nb at 1.98 Å and 2 Mo at 2.07 Å. The two sites are 2.71 Å apart. The Nb and the O are 1.98 Å apart.", "largest_moments_μB": ["Mo 0.50", "Mo 0.49", "Mo -0.08", "Mo -0.08", "Nb 0.07", "Mo 0.06"], "Bader_charges_e": ["Nb +1.48", "O -1.17"], "one_electron_levels_in_the_gap_eV": {"HSE06": ["1.36: up, empty, 75% on Mo, 23% on Te", "0.69: down, empty, 58% on Mo, 29% on Te, 10% on Nb"], "r²SCAN+rVV10 with spin–orbit coupling": ["0.20: empty"]}, "nearest_atoms": ["Nb 0.00 -0.89 -0.07", "O 0.00 0.89 0.80", "Mo -1.60 1.79 -0.16", "Mo 1.60 1.79 -0.16", "Te 1.73 -2.16 1.73", "Te -1.73 -2.16 1.73", "Te 1.76 -2.22 -1.81", "Te -1.76 -2.22 -1.81", "Te 0.00 0.88 -2.21", "Te 3.37 0.87 1.71", "Te -3.37 0.87 1.71", "Te 1.70 3.78 1.70", "Te -1.70 3.78 1.70", "Mo -3.52 -1.16 -0.05", "Mo 3.52 -1.16 -0.05", "Mo -1.81 -4.27 -0.01", "Mo 1.81 -4.28 -0.01", "Mo 0.00 4.88 -0.08"]}, {"charge": -1, "method": "HSE06", "net_spin_μB": 0, "structure": "One Nb lies 0.25 Å sideways from a site of Mo, with 1 O at 2.03 Å, 5 Te at 2.77 (×3) and 2.79 (×2) Å and 6 Mo at 3.16 (×2), 3.52 (×2) and 3.73 (×2) Å. One O lies 0.91 Å inwards from a site of Te, with 1 Nb at 2.03 Å and 2 Mo at 2.05 Å. The two sites are 2.71 Å apart. Of the host's atoms, these have drawn together: Mo–Mo from 3.51 to 3.16 Å. The Nb and the O are 2.03 Å apart.", "Bader_charges_e": ["Nb +1.44", "O -1.17"], "one_electron_levels_in_the_gap_eV": {"HSE06": ["0.09: filled, 67% on Mo, 26% on Te, 6% on Nb"], "r²SCAN+rVV10 with spin–orbit coupling": []}, "charge_correction_eV": 0.66, "nearest_atoms": ["Nb 0.00 -0.91 -0.12", "O 0.00 0.91 0.78", "Mo -1.58 1.82 -0.17", "Mo 1.58 1.82 -0.17", "Te 1.71 -2.10 1.73", "Te -1.71 -2.10 1.73", "Te 1.75 -2.19 -1.85", "Te -1.75 -2.19 -1.85", "Te 0.00 0.92 -2.22", "Te 3.36 0.89 1.68", "Te -3.37 0.89 1.68", "Te -1.70 3.81 1.70", "Te 1.70 3.81 1.69", "Mo -3.51 -1.15 -0.06", "Mo 3.51 -1.15 -0.06", "Mo -1.74 -4.21 -0.03", "Mo 1.74 -4.21 -0.03", "Mo 0.00 4.92 -0.08"]}], "run_times": ["r²SCAN+rVV10 single point in our DFT code (36 atoms): 14 s on 4 vCPUs (AMD EPYC).", "r²SCAN+rVV10 rough relaxations of the search, up to eight in turn, in our DFT code, 13 runs (36 atoms): 53 to 1,290 s each on 4 vCPUs (AMD EPYC 9755).", "relaxations with a learned potential, and not DFT (36 atoms): 4 s on one shared H100.", "relaxations with the learned potential PET-MAD, and not DFT (36 atoms): 121 s on 16 vCPUs (AMD EPYC).", "r²SCAN+rVV10 single point in our DFT code, 5 runs (108 atoms): 46 to 189 s each on 16 vCPUs (AMD EPYC, AMD EPYC 9755, Intel Xeon 6975P-C).", "r²SCAN+rVV10 relaxation in our DFT code, 7 runs (108 atoms): 208 to 777 s each on 16 vCPUs (AMD EPYC 9755, Intel Xeon 6975P-C).", "HSE06 single point in our DFT code (108 atoms): 408 s on 16 vCPUs (AMD EPYC).", "HSE06 relaxation in our DFT code, 4 runs (108 atoms): 16 to 35 s each on one H100.", "HSE06 search for a lower electronic state in our DFT code, 3 runs (108 atoms): 80 to 141 s each on one H100.", "r²SCAN+rVV10 search for a lower electronic state in our DFT code, 3 runs (108 atoms): 1,001 to 1,725 s each on 16 vCPUs (AMD EPYC 9755, Intel Xeon 6975P-C).", "screened hybrid single point in our DFT code (108 atoms): 43 s on one H200.", "screened hybrid single point with a search for a lower electronic state in our DFT code, 3 runs (108 atoms): 73 to 179 s each on one H100.", "rev-vdW-DF2 single point in our DFT code (108 atoms): 52 s on 16 vCPUs (AMD EPYC).", "rev-vdW-DF2 relaxation with a search for a lower electronic state in our DFT code, 3 runs (108 atoms): 164 to 581 s each on 16 vCPUs (AMD EPYC 9755, Intel Xeon 6975P-C).", "r²SCAN+rVV10 spin–orbit single point in our DFT code (108 atoms): 17 s on one H100.", "r²SCAN+rVV10 spin–orbit single point with a search for a lower electronic state in our DFT code, 3 runs (108 atoms): 28 to 69 s each on one H100."]}